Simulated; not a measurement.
{"formula": "C8H10O4", "space_group": "P2_1/c", "property": "band gap", "method": {"name": "HSE06, without phonons or spin–orbit coupling, but for the values that name the coupling", "program": "dft", "known_error": ""}, "caution": "The crystal's structure or ground state is in some doubt; see the notes after the results.", "values": {"band_gap_eV": 2.87, "gap_type": "direct", "valence_top_at": "Γ", "conduction_bottom_at": "Γ", "least_direct_gap_eV": 2.87, "band_gap_with_spin_orbit_eV": 2.87}, "structure": {"cell": {"a": 3.637, "b": 8.041, "c": 12.985, "beta": 98.8}, "sites": [["C", "4e", -0.0011, 0.0107, 0.4451], ["C", "4e", 0.1278, 0.1419, 0.395], ["C", "4e", 0.1132, 0.1383, 0.2794], ["C", "4e", 0.2923, 0.2039, 0.944], ["H", "4e", 0.0437, 0.7446, 0.257], ["H", "4e", 0.1147, 0.0908, 0.6045], ["H", "4e", -0.0163, 0.4752, 0.7458], ["H", "4e", 0.3791, 0.0651, 0.0648], ["H", "4e", 0.3916, 0.1485, 0.2585], ["O", "4e", 0.2577, 0.1754, 0.0417], ["O", "4e", 0.4509, 0.1051, 0.8922]], "relaxed_in": "r²SCAN+rVV10", "starting_structure": "a measured one from the Crystallography Open Database"}, "ground_state": {"method": "r²SCAN+rVV10", "program": "dft", "energy_above_hull_meV_per_atom": 173, "band_gap_eV": 2.18, "magnetic_order": "none"}, "notes_on_the_results": {"notes": ["Spin–orbit coupling doesn't change the gap in r²SCAN on this structure, and so is taken not to change HSE06's.", "The remaining notes are on the crystal's structure and ground state.", "Its volume ends 9% smaller and its cell's a ends 7% shorter than in the measured structure from which it began. The calculation leaves out thermal and zero-point expansion."]}, "run_times": {"this_property": ["HSE06 single point with band energies (44 atoms, 36 k-points, bands at 3 k-points): 41 s on 16 vCPUs (Intel Xeon).", "r²SCAN single point, 2 runs (44 atoms): 5 s (120 k-points) and 8 s (36 k-points) on 16 vCPUs.", "r²SCAN single point with band energies, 2 runs (44 atoms, 36 k-points): 6 s (bands at 7 k-points) and 7 s (bands at 107 k-points) on 16 vCPUs.", "r²SCAN+SOC single point with band energies (44 atoms, 36 k-points, with a search for the band edges over many further k-points): 7 s on 16 vCPUs (AMD EPYC).", "Together these used 20 vCPU-minutes.", "Of these, the runs added for a study of the band edges with spin–orbit coupling (methods run: r²SCAN, r²SCAN+SOC) used 8.8 vCPU-minutes.", "A calculation may also rest on runs that weren't added for it."]}}